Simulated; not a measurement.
{"formula": "RbGaCl4", "space_group": "Pnma", "property": "relaxed structure and formation energy", "method": {"name": "r²SCAN+rVV10", "program": "dft", "known_error": "On compounds with a large volume per atom in our tests, it missed measured formation enthalpies by 0.06 eV per atom and volumes by 1.7% on average. Its competing phases and elements may have used one too. Put on one zero, their energies agreed within 0.13 meV per atom in nine of ten, but about one magnetic run in fifty ended in another state."}, "notes": ["A learned potential took the relaxation's first steps, and DFT finished it. No distortion of lower symmetry was looked for, except any that an order of spins or orbitals brings, so the crystal may be unstable against one.", "The hull is built from a list of measured and predicted phases of these elements, in the same method. Most of those were relaxed by a learned potential and then loosely by DFT, which in a few left the potential's cell as it was.", "A label such as Cl1 counts that element's sites, in the structure's order.", "The formation energy is relative to bcc Rb, α-Ga and Cl₂ molecules.", "The gap of a halide in r²SCAN+rVV10 is typically 25 to 35% too narrow, by our tests."], "values": {"formation_energy_eV_per_atom": -1.806, "energy_above_hull_meV_per_atom": 0, "cohesive_energy_eV_per_atom": 3.32, "band_gap_eV": 5.16, "gap_is_direct": true, "least_direct_gap_eV": 5.16, "density_g_per_cm3": 2.79, "volume_Å3_per_atom": 29.47, "magnetic_order": "none", "dimensions_of_bonding": 3, "is_polar": false, "nearest_neighbours_Å": {"Ga–Cl": 2.17, "Rb–Cl": 3.3}, "neighbours": {"Rb": "10 Cl at 3.30 to 3.87 Å [2 more Cl at 4.31 Å]", "Ga": "4 Cl (2 at 2.17 and 2 at 2.18 Å) [GaCl₄ tetrahedron, angles 107 to 113°]", "Cl1": "1 Ga at 2.17 Å and 3 Rb (1 at 3.49 and 2 at 3.80 Å)", "Cl2": "1 Ga at 2.17 Å and 1 Rb at 3.30 Å", "Cl3": "1 Ga at 2.18 Å and 3 Rb (1 at 3.35, 1 at 3.44 and 1 at 3.87 Å)"}, "lowest_mixture_of_other_formulas": [{"formula": "Rb3GaCl6", "space_group": "Fm-3m", "share_of_atoms": 0.556, "formation_energy_eV_per_atom": -1.925, "structure_is_from": "the Materials Project"}, {"formula": "GaCl3", "space_group": "P2_1/c", "share_of_atoms": 0.444, "formation_energy_eV_per_atom": -1.366, "structure_is_by_analogy": true}], "energy_above_that_mixture_meV_per_atom": -129}, "measured": ["Measured at an unlisted temperature: a = 11.170 Å, b = 7.088 Å and c = 9.300 Å (Mi et al., Zeitschrift für Kristallographie - New Crystal Structures, 2002; COD 8100813). The relaxed volume is 4.0% smaller. In the measured cell, the relaxed fractional coordinates put every atom within 0.17 Å of its measured place.", "Measured: volume 30.68 Å³/atom (293 K, diffraction)."], "structure": {"cell": {"a": 10.961, "b": 6.985, "c": 9.237}, "sites": [["Rb", "4c", 0.1835, 0.25, 0.181], ["Ga", "4c", 0.0696, 0.25, 0.6892], ["Cl", "4c", 0.2321, 0.25, 0.5541], ["Cl", "4c", 0.4012, 0.25, 0.9349], ["Cl", "8d", 0.077, -0.0008, 0.8298]], "relaxed_in": "r²SCAN+rVV10", "before_relaxation": {"source": "a measured one from the Crystallography Open Database", "space_group": "Pnma", "cell": {"a": 11.17, "b": 7.088, "c": 9.3}, "sites": [["Rb", "4c", 0.182, 0.25, 0.1713], ["Ga", "4c", 0.0673, 0.25, 0.6886], ["Cl", "4c", 0.2183, 0.25, 0.5464], ["Cl", "4c", 0.4003, 0.25, 0.9218], ["Cl", "8d", 0.0783, 0.0045, 0.8252]]}}, "notes_on_the_results": {"notes": ["The GaCl₃ in the mixture lies 5 meV per atom below a measured form, which is in space group C2/m (COD 8103997).", "Another structure of this formula, one built by analogy with a form of KGaCl₄, in space group P2_1/c, lies 1 meV per atom below the crystal, which counts as a tie, and has nearly the same volume.", "No moments survive from a start with parallel spins.", "The band gap is direct, at Γ."]}, "run_times": {"relaxation_and_ground_state": ["The learned potential PET-MAD, first guess at the structure, which DFT may not use (24 atoms): 13 s on 4 vCPUs (AMD EPYC).", "r²SCAN+rVV10 single point, 2 runs (24 atoms): 11 s (60 k-points) and 13 s (18 k-points, spin-polarised) on 16 vCPUs (AMD EPYC).", "r²SCAN+rVV10 relaxation (24 atoms, 18 k-points, 5 steps): 14 s on 16 vCPUs (AMD EPYC).", "r²SCAN+rVV10 single point with band energies (24 atoms, 16 k-points, bands at 40 k-points): 18 s on 16 vCPUs (AMD EPYC).", "r²SCAN+rVV10 single point with band energies (24 atoms, 16 k-points, bands at 4 k-points): 29 s on 4 vCPUs (AMD EPYC).", "Together these used 18 vCPU-minutes."]}}